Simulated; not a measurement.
{"formula": "YGe", "space_group": "Cmcm", "property": "lattice thermal conductivity", "of": {"temperature_K": 300}, "method": {"name": "the phonons' Boltzmann equation with three-phonon, four-phonon and isotope scattering but none by electrons, and wave-like tunnelling between branches, on forces from r²SCAN", "program": "The DFT code, phono3py 4.13 and FourPhonon 1.3, with our own scripts for the force constants", "known_error": "In our test on six metals, against the lattice's part in published calculations that have the electrons' scattering, three came within 15% and three were about 2 to 4 times too high, and four carbides and nitrides that we checked for their high values were 4 to 9 times too high."}, "notes": ["The conductivity is a mean over directions, for the perfect lattice as it is at 0 K, whether or not that survives to this temperature.", "The force constants were fitted to the forces in 128 randomly displaced supercells, without the long-range forces of Born charges, which need a gap.", "In r²SCAN the crystal has no gap, or one of under 0.1 eV. Heat that electrons carry, which is most of a good metal's, is left out, and so is their scattering of phonons. In our test, InAs, InSb and black phosphorus, whose calculated gaps are under 0.1 eV, came within 13% of their measured conductivities. Cu, TiC and θ-TaN came within 15% of the lattice's part in published calculations that have that scattering, but W was 4 times as high. Al was about 2 to 3.5 times as high as published even without it.", "The strongest bonds set the cubic forces' share, which says little of a loosely held atom.", "The carriers' medians are weighted by the heat that each mode carries, and that of the free path needn't be the product of the other two. These medians follow whichever modes still carry the heat, so more scattering can raise them.", "The carriers' speed along a direction is only its part that way, and the figures that name no direction are of the mean.", "Branches are counted from the lowest at each wavevector.", "The phonons' mesh has 3,570 wavevectors, and a listed mode's share of the heat is that of all its equivalent wavevectors together. The modes nearest Γ also stand for the longer waves that the mesh misses, so their shares, and those of the lowest frequencies, depend on the mesh. The four-phonon rates are sampled at random, so the lifetime and share of a mode that is scattered mostly that way can be far off.", "Tunnelling between branches is in the conductivity, and is left out of the shares of the heat and of the medians. Tunnelling isn't calculated again for any figure in grains, with one isotope or without four-phonon scattering.", "The grains' walls are taken to scatter every phonon.", "The heat capacity and the diffusivity too are the vibrations' alone.", "The supercells' electrons are smeared by 0.2 eV, which weakens any anomaly that comes from the Fermi surface.", "Wavevectors q are in the reciprocal axes of the conventional cell."], "structure": {"cell": {"a": 4.286, "b": 10.728, "c": 3.955}, "sites": [["Y", "4c", 0, 0.1384, 0.25], ["Ge", "4c", 0, 0.4152, 0.25]], "relaxed_in": "r²SCAN", "starting_structure": "a calculated one from the Materials Project"}, "values": {"conductivity_W_per_m_K": 15, "conductivity_by_axis_W_per_m_K": {"a": 19, "b": 9.0, "c": 18}, "isotopically_pure_conductivity_W_per_m_K": 17, "conductivity_in_100_nm_grains_W_per_m_K": 11, "lattice_thermal_diffusivity_mm2_per_s": 8.8, "isochoric_heat_capacity_MJ_per_m3_K": 1.74, "heat_carriers": {"median_free_path_nm": 35, "median_speed_km_per_s": 2.5, "median_lifetime_ps": 14, "percent_of_heat_capacity_that_carries_half_the_heat": 7.2}, "heat_carriers_along_the_best_direction": {"median_speed_km_per_s": 1.8, "median_lifetime_ps": 15, "percent_of_heat_capacity_that_carries_half_the_heat": 4.2}, "heat_carriers_along_the_worst_direction": {"median_speed_km_per_s": 2.1, "median_lifetime_ps": 12, "percent_of_heat_capacity_that_carries_half_the_heat": 1.6}, "frequency_below_which_heat_is_carried_cm-1": {"50%": 111, "90%": 158}, "percent_of_heat_by_frequency_cm-1": {"0 to 20": 3, "20 to 40": 9, "40 to 60": 8, "60 to 80": 9, "80 to 100": 13, "100 to 120": 15, "120 to 140": 20, "140 to 160": 14, "160 to 180": 7, "over 180": 3}, "percent_of_heat_by_branch": {"1": 14, "2": 20, "3": 24, "4": 6, "5": 11, "6": 12, "7 to 12": 12}, "modes_that_carry_the_most_heat": [{"branch": 3, "at": "q = (1/15, 1/7, 0)", "equivalent_wavevectors": 4, "frequency_cm-1": 35, "speed_km_per_s": 5.0, "lifetime_ps": 74, "percent_of_heat": 1.0}, {"branch": 2, "at": "q = (0, 1/7, 0)", "equivalent_wavevectors": 2, "frequency_cm-1": 13, "speed_km_per_s": 3.0, "lifetime_ps": 340, "percent_of_heat": 0.8}, {"branch": 3, "at": "q = (1/15, 0, 0)", "equivalent_wavevectors": 2, "frequency_cm-1": 27, "speed_km_per_s": 5.1, "lifetime_ps": 88, "percent_of_heat": 0.8}, {"branch": 1, "at": "q = (1/15, 0, 0)", "equivalent_wavevectors": 2, "frequency_cm-1": 16, "speed_km_per_s": 3.0, "lifetime_ps": 250, "percent_of_heat": 0.8}, {"branch": 3, "at": "q = (1/15, 1/7, 1/17)", "equivalent_wavevectors": 8, "frequency_cm-1": 46, "speed_km_per_s": 5.4, "lifetime_ps": 21, "percent_of_heat": 0.6}, {"branch": 3, "at": "q = (0, 0, 1/17)", "equivalent_wavevectors": 2, "frequency_cm-1": 25, "speed_km_per_s": 5.0, "lifetime_ps": 66, "percent_of_heat": 0.5}, {"branch": 3, "at": "q = (0, 1/7, 0)", "equivalent_wavevectors": 2, "frequency_cm-1": 25, "speed_km_per_s": 5.6, "lifetime_ps": 47, "percent_of_heat": 0.4}, {"branch": 3, "at": "q = (0, 1/7, 1/17)", "equivalent_wavevectors": 4, "frequency_cm-1": 32, "speed_km_per_s": 4.7, "lifetime_ps": 36, "percent_of_heat": 0.4}], "heat_capacity_weighted_anharmonic_linewidth_percent_of_frequency": 0.53, "cubic_forces_at_classical_thermal_displacements_percent_of_harmonic": 15, "four_phonon_percent_of_heat_carrying_phonons_scattering": 17, "tunnelling_percent_of_conductivity": 1}, "ground_state": {"method": "r²SCAN", "program": "dft", "energy_above_hull_meV_per_atom": 0, "magnetic_order": "none"}, "notes_on_the_results": {"notes": ["The conductivity would be 27% higher without four-phonon scattering, and 5% lower in the relaxation-time approximation.", "Our own correction for the longest sound waves, which phono3py's mesh samples poorly, gives 4% of the conductivity.", "A separate calculation of its harmonic spectrum, by frozen waves, found no imaginary mode at its own wavevectors."]}, "run_times": {"this_property": ["Drawing of randomly displaced supercells: 1 s on 4 vCPUs (AMD EPYC).", "r²SCAN single point, 122 runs: from 7 s (16 atoms, 60 k-points) to 74 s (28 atoms, 50 k-points) on 16 vCPUs, summing to 46 min.", "r²SCAN single point, 10 runs (16 atoms): from 19 s (45 k-points) to 41 s (48 k-points) on 4 vCPUs, summing to 4.7 min.", "phono3py and FourPhonon, phonon Boltzmann transport with three-phonon scattering and randomly sampled four-phonon processes, after a fit of force constants to given forces (4 atoms, 3,570 three-phonon q-points): 5.9 min on 16 vCPUs (Intel Xeon).", "Together these used 14 vCPU-hours."]}}